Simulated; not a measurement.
{"material": "amorphous SiO₂/largely crystalline HfO₂ with an oxide layer of 75% Y and 25% Mg", "family": "dipole layers between amorphous silica and largely crystalline hafnia", "design": {"dopant": "Mg", "codopant": "Y", "share": 75}, "added_cations_1e14_per_cm2": {"Mg": 1.81, "Y": 5.44}, "method": "Learned potentials made this structure. NEP89 quenched the two films, and PET-MAD relaxed them, and then, with every mass set to 25 u, melted the middle of the stack at 5000 K, held it at 3200 K for 4.5 ps, cooled it to 1400 K in 9 ps and then to 100 K, and relaxed it. r²SCAN at 500 eV (PAW, Γ point, dipole correction) then relaxed it for up to 12 steps, towards 0.12 eV/Å. Atoms tagged 0 stayed where the potentials put them, and those tagged 2 moved as one body. The undoped stacks' and crystalline oxides' values were calculated beforehand in the DFT code, with the same PAW files. A threshold shift is the vacuum step of a blank, which is the same stack with a layer of HfO₂, less this stack's.", "check_against_measurements": "This method missed its check: for six elements, differences between mean shifts were 0.32 V off, where 0.25 was allowed and predicting no change gives 0.44. That supports a large change's direction, and not its size. The other quantities are unchecked. Measured with Y alone, in other stacks: −0.14 V for 0.1 nm of its oxide, and −0.22 V for 0.7 nm (Zheng et al., IEEE Transactions on Electron Devices, 2022).", "limits": "There is no silicon channel, gate metal or fixed charge, and the layer was put at the interface by hand. The potentials have no explicit long-range electrostatics. PET-MAD's energies favour large dipoles more than r²SCAN's do, so it probably exaggerates differences between layers. The slab's free faces can set its gap. The melt's height is fixed by an assumed volume for each oxide, which the added thickness mostly repeats.", "note": "This is one small glass. Its step scatters from glass to glass by 0.6 to 1.2 V, depending on the layer, so only the mean of many is a prediction. A state's shares are as the DFT code divides it among the atoms, and another division would give other shares.", "zero_of_the_shifts": "The blank only adds HfO₂ to HfO₂, which should shift nothing, yet its vacuum step lies 0.26 ± 0.05 V from that of the stack with no layer, for an unknown cause. So the zero of these shifts is unsure by about that much, and those from the blank were mostly more negative than the measured ones.", "threshold_shift_of_all_cells_V": {"mean": -0.417, "standard_error": 0.074, "cells": 127, "mean_from_the_stack_with_no_layer": -0.151}, "r2SCAN": {"vacuum_step_hafnia_less_silica_eV": -0.646, "slab_gap_eV": 4.062, "highest_filled_state_shares": {"O": 0.95, "Si": 0.0, "Hf": 0.05, "Y": 0.0, "Mg": 0.0}, "lowest_empty_state_shares": {"O": 0.44, "Si": 0.01, "Hf": 0.53, "Y": 0.02, "Mg": 0.01}, "threshold_shift_V": -1.278, "largest_force_left_eV_per_angstrom": 0.091, "dopants": {"Mg": {"effective_coordination_number": 4.12, "oxygen_bond_angstrom": 2.035, "share_of_its_oxygens_on_Si": 0.38, "share_of_its_oxygens_on_Hf": 0.62}, "Y": {"effective_coordination_number": 5.11, "oxygen_bond_angstrom": 2.265, "share_of_its_oxygens_on_Si": 0.45, "share_of_its_oxygens_on_Hf": 0.66}}, "Si_O_Si_bridges": 41, "oxygens_on_one_Si": 14, "O_O_bonds": 0}, "structure_from_the_learned_potentials": {"cell_angstrom": [10.5, 10.5, 29.0], "elements": "O O O O O Si O Si O O O O Si O Si O Si O Si O O O O Si O Si Si Si O Si O O O Si O Si Si O Si Si O O Si O O Si O Si O O O O O O O Si Si O O O O Si O O O O O O Si O O Si O O O O Hf O Hf Hf Hf Hf O O O O O O O Hf O O O O O O Hf O Hf Hf O O O O O O Hf O O O O Hf O Hf O O O Hf O Hf O O O O Hf O O O O O Hf Hf Hf O O Hf Hf O O Hf O Hf Hf Hf O O Y O Y O Y Y O O Y O Mg O O Y O Mg O", "tags": "1110100010101001100111111110100100011111110100100011001110100000010000101121112222212122212111212212111121221121212122222211221222121111121121121111111111111111111", "positions_angstrom": [[4.014, 2.051, 10.205], [3.524, 6.783, 12.255], [5.134, 3.599, 12.26], [7.817, 4.798, 8.134], [9.093, 5.394, 12.587], [1.522, 1.25, 6.384], [5.402, 3.393, 7.878], [4.64, 0.647, 6.515], [8.386, 10.011, 14.468], [2.52, 8.545, 5.564], [4.32, 4.616, 9.916], [1.077, 5.396, 6.864], [4.25, 0.591, 9.532], [9.558, 6.74, 8.096], [8.636, 4.002, 6.978], [9.173, 1.389, 9.51], [2.183, 7.49, 11.691], [3.071, 0.876, 6.27], [10.462, 2.067, 8.737], [2.367, 7.797, 10.09], [1.854, 8.8, 12.591], [7.662, 6.606, 10.074], [1.584, 1.635, 12.715], [10.034, 6.767, 12.826], [8.416, 3.124, 11.451], [1.018, 0.31, 16.524], [3.976, 0.053, 16.328], [1.106, 8.886, 6.281], [9.322, 7.898, 11.835], [4.436, 5.568, 5.882], [0.708, 10.421, 5.821], [0.842, 2.599, 10.052], [4.964, 9.688, 5.881], [10.241, 6.297, 6.676], [1.336, 2.779, 5.778], [6.267, 10.096, 11.553], [4.171, 3.445, 11.027], [7.043, 1.012, 11.284], [1.433, 2.709, 11.544], [8.574, 1.473, 11.052], [6.979, 7.009, 12.638], [9.679, 4.979, 10.04], [2.011, 4.146, 6.41], [9.575, 0.724, 12.022], [1.316, 8.785, 7.908], [4.153, 4.334, 8.362], [0.308, 3.668, 12.323], [5.995, 3.208, 6.353], [0.04, 7.7, 5.898], [4.352, 5.691, 7.503], [0.942, 6.424, 12.067], [6.694, 2.474, 14.146], [7.597, 3.036, 6.248], [9.241, 5.176, 6.009], [2.86, 10.304, 9.313], [9.544, 4.282, 11.479], [7.744, 7.601, 11.358], [9.753, 3.099, 7.719], [7.251, 9.021, 10.836], [5.626, 4.54, 5.488], [3.855, 8.33, 7.803], [4.02, 8.399, 6.173], [4.667, 7.1, 5.437], [5.421, 1.825, 5.749], [1.115, 1.322, 7.929], [4.961, 10.166, 10.621], [2.792, 3.655, 7.764], [5.012, 0.698, 8.099], [2.661, 8.774, 8.825], [3.067, 4.83, 5.368], [2.682, 3.75, 11.65], [8.626, 5.834, 9.064], [2.803, 6.522, 14.902], [3.534, 10.048, 14.909], [2.324, 2.116, 23.63], [0.469, 2.871, 19.528], [2.147, 5.345, 16.331], [5.067, 4.975, 14.475], [7.574, 8.514, 23.203], [2.322, 5.927, 22.108], [0.574, 8.515, 23.206], [0.574, 3.263, 23.205], [7.574, 7.04, 21.815], [9.401, 5.782, 20.017], [0.573, 9.765, 21.621], [2.86, 8.371, 19.47], [0.574, 1.792, 21.816], [5.825, 7.369, 23.629], [0.574, 4.515, 21.623], [5.912, 2.136, 18.031], [9.322, 9.808, 23.577], [0.308, 1.491, 17.426], [2.348, 5.807, 19.969], [9.342, 4.209, 18.029], [9.323, 2.116, 23.629], [9.072, 0.611, 19.868], [4.074, 8.513, 23.206], [7.573, 1.791, 21.815], [7.907, 1.313, 15.135], [5.823, 5.927, 22.107], [0.72, 0.653, 14.984], [2.19, 0.425, 19.862], [5.604, 8.405, 19.541], [5.772, 7.66, 15.273], [2.323, 7.367, 23.632], [7.582, 5.36, 15.143], [5.822, 0.678, 22.105], [9.323, 7.367, 23.631], [0.778, 6.181, 17.581], [5.805, 5.759, 19.972], [4.071, 4.513, 21.624], [0.633, 4.89, 19.268], [7.573, 9.764, 21.619], [0.757, 2.784, 14.357], [4.072, 9.763, 21.622], [7.327, 6.077, 17.642], [2.321, 9.808, 23.58], [2.323, 0.678, 22.106], [0.574, 7.042, 21.816], [9.324, 0.679, 22.104], [5.823, 2.118, 23.63], [5.823, 4.559, 23.582], [9.357, 2.505, 14.738], [9.015, 8.469, 19.125], [7.573, 3.263, 23.206], [4.074, 1.791, 21.816], [7.801, 1.399, 17.195], [4.073, 7.04, 21.819], [7.571, 4.514, 21.622], [2.32, 4.558, 23.582], [9.189, 2.172, 18.601], [9.324, 5.928, 22.107], [5.86, 5.878, 16.184], [4.066, 6.135, 17.422], [5.538, 3.683, 16.861], [4.093, 6.763, 19.305], [4.118, 10.013, 19.457], [9.323, 4.557, 23.579], [2.577, 0.945, 16.784], [7.419, 9.367, 19.667], [5.824, 9.809, 23.579], [2.093, 2.081, 18.558], [7.63, 5.066, 19.334], [4.074, 3.263, 23.207], [5.246, 1.093, 16.238], [7.319, 3.066, 19.179], [10.468, 9.82, 13.324], [0.82, 9.421, 17.218], [0.645, 8.989, 19.381], [2.649, 3.614, 14.755], [6.903, 4.641, 13.239], [4.724, 2.836, 14.902], [4.281, 9.567, 17.52], [2.186, 3.936, 17.889], [9.333, 5.769, 16.334], [9.948, 7.359, 14.294], [7.126, 8.49, 14.11], [6.041, 0.479, 19.739], [4.092, 1.743, 18.765], [4.019, 8.202, 13.976], [0.445, 4.58, 15.377], [3.307, 5.198, 13.442], [5.854, 9.609, 13.023]]}, "structure_after_r2SCAN": {"cell_angstrom": [10.5, 10.5, 29.0], "elements": "O O O O O Si O Si O O O O Si O Si O Si O Si O O O O Si O Si Si Si O Si O O O Si O Si Si O Si Si O O Si O O Si O Si O O O O O O O Si Si O O O O Si O O O O O O Si O O Si O O O O Hf O Hf Hf Hf Hf O O O O O O O Hf O O O O O O Hf O Hf Hf O O O O O O Hf O O O O Hf O Hf O O O Hf O Hf O O O O Hf O O O O O Hf Hf Hf O O Hf Hf O O Hf O Hf Hf Hf O O Y O Y O Y Y O O Y O Mg O O Y O Mg O", "tags": "1110100010101001100111111110100100011111110100100011001110100000010000101121112222212122212111212212111121221121212122222211221222121111121121121111111111111111111", "positions_angstrom": [[4.047, 2.036, 10.224], [3.628, 6.876, 12.186], [5.1, 3.632, 12.292], [7.817, 4.798, 8.134], [9.16, 5.468, 12.528], [1.522, 1.25, 6.384], [5.402, 3.393, 7.878], [4.64, 0.647, 6.515], [8.565, 10.11, 14.415], [2.52, 8.545, 5.564], [4.374, 4.608, 9.908], [1.077, 5.396, 6.864], [4.264, 0.579, 9.538], [9.558, 6.74, 8.096], [8.636, 4.002, 6.978], [9.172, 1.382, 9.473], [2.251, 7.546, 11.674], [3.071, 0.876, 6.27], [10.462, 2.067, 8.737], [2.375, 7.782, 10.06], [1.917, 8.88, 12.517], [7.677, 6.627, 10.065], [1.611, 1.644, 12.619], [10.101, 6.841, 12.776], [8.445, 3.204, 11.37], [1.27, 0.456, 16.413], [4.223, 0.199, 16.183], [1.106, 8.886, 6.281], [9.408, 7.947, 11.752], [4.436, 5.568, 5.882], [0.708, 10.421, 5.821], [0.825, 2.647, 10.017], [4.964, 9.688, 5.881], [10.241, 6.297, 6.676], [1.336, 2.779, 5.778], [6.348, 10.15, 11.474], [4.184, 3.446, 11.023], [7.031, 1.103, 11.172], [1.447, 2.744, 11.49], [8.569, 1.554, 11.001], [7.059, 7.128, 12.588], [9.73, 5.02, 10.003], [2.011, 4.146, 6.41], [9.556, 0.832, 11.996], [1.316, 8.785, 7.908], [4.153, 4.334, 8.362], [0.342, 3.711, 12.29], [5.995, 3.208, 6.353], [0.04, 7.7, 5.898], [4.352, 5.691, 7.503], [1.03, 6.472, 12.08], [6.875, 2.639, 14.029], [7.597, 3.036, 6.248], [9.241, 5.176, 6.009], [2.867, 10.301, 9.324], [9.593, 4.337, 11.444], [7.826, 7.684, 11.298], [9.753, 3.099, 7.719], [7.355, 9.103, 10.743], [5.626, 4.54, 5.488], [3.855, 8.33, 7.803], [4.02, 8.399, 6.173], [4.667, 7.1, 5.437], [5.421, 1.825, 5.749], [1.115, 1.322, 7.929], [5.003, 10.133, 10.591], [2.792, 3.655, 7.764], [5.012, 0.698, 8.099], [2.661, 8.774, 8.825], [3.067, 4.83, 5.368], [2.68, 3.791, 11.558], [8.626, 5.834, 9.064], [2.932, 6.674, 14.795], [3.77, 10.173, 14.774], [2.578, 2.353, 23.472], [0.693, 3.054, 19.377], [2.311, 5.508, 16.235], [5.188, 5.131, 14.395], [7.828, 8.75, 23.045], [2.576, 6.164, 21.949], [0.827, 8.751, 23.047], [0.828, 3.5, 23.047], [7.828, 7.277, 21.657], [9.644, 6.002, 19.865], [0.827, 10.002, 21.462], [3.124, 8.588, 19.341], [0.828, 2.029, 21.657], [6.078, 7.605, 23.471], [0.828, 4.752, 21.464], [6.148, 2.318, 17.905], [9.575, 10.044, 23.418], [0.561, 1.675, 17.267], [2.573, 6.038, 19.812], [9.571, 4.399, 17.91], [9.576, 2.353, 23.47], [9.308, 0.845, 19.722], [4.328, 8.75, 23.048], [7.826, 2.027, 21.656], [8.0, 1.403, 15.048], [6.076, 6.164, 21.949], [0.943, 0.754, 14.88], [2.435, 0.638, 19.723], [5.87, 8.655, 19.413], [5.948, 7.777, 15.204], [2.577, 7.604, 23.473], [7.734, 5.445, 15.027], [6.076, 0.915, 21.946], [9.577, 7.603, 23.472], [0.961, 6.362, 17.441], [6.058, 5.99, 19.818], [4.325, 4.75, 21.466], [0.856, 5.072, 19.138], [7.827, 10.001, 21.461], [0.883, 2.903, 14.316], [4.325, 10.0, 21.464], [7.554, 6.251, 17.503], [2.575, 10.045, 23.421], [2.576, 0.915, 21.947], [0.827, 7.278, 21.658], [9.577, 0.915, 21.946], [6.077, 2.354, 23.472], [6.076, 4.796, 23.423], [9.52, 2.537, 14.768], [9.272, 8.692, 19.013], [7.827, 3.5, 23.047], [4.327, 2.028, 21.658], [7.999, 1.514, 17.102], [4.327, 7.276, 21.661], [7.825, 4.751, 21.464], [2.574, 4.795, 23.424], [9.423, 2.371, 18.433], [9.577, 6.164, 21.948], [6.042, 5.987, 16.112], [4.27, 6.298, 17.316], [5.723, 3.842, 16.727], [4.329, 6.97, 19.181], [4.375, 10.229, 19.312], [9.576, 4.793, 23.42], [2.828, 1.104, 16.632], [7.684, 9.623, 19.503], [6.078, 10.046, 23.42], [2.322, 2.256, 18.41], [7.875, 5.263, 19.21], [4.327, 3.499, 23.048], [5.503, 1.235, 16.08], [7.547, 3.275, 19.018], [10.62, 9.999, 13.246], [1.085, 9.584, 17.137], [0.914, 9.148, 19.29], [2.79, 3.721, 14.636], [6.974, 4.782, 13.155], [4.872, 2.964, 14.764], [4.537, 9.728, 17.381], [2.414, 4.122, 17.77], [9.495, 5.945, 16.193], [9.972, 7.418, 14.247], [7.322, 8.586, 14.072], [6.282, 0.733, 19.598], [4.318, 1.91, 18.583], [4.219, 8.287, 13.903], [0.597, 4.695, 15.288], [3.42, 5.302, 13.374], [6.027, 9.696, 12.97]]}, "run_times": ["melt and quench of 2 cells with the learned potential PET-MAD, 64 runs (163 atoms): 2,088 to 6,359 s each on 4 vCPUs (AMD EPYC, Intel Xeon).", "r²SCAN relaxation, 127 runs (163 atoms): 118 to 863 s each on 16 vCPUs (AMD EPYC, Intel Xeon).", "HSE06 single point, 4 runs (163 atoms): 732 to 803 s each on 16 vCPUs (AMD EPYC, Intel Xeon)."]}